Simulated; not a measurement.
{"formula": "Re3As7", "space_group": "Im-3m", "property": "phonon-limited electrical resistivity", "method": {"name": "An attempt at harmonic phonons and their coupling to the electrons by linear response in PBEsol, with spin–orbit coupling, and then at the Boltzmann equation, whose result our own script scales to the converged plasma energy", "program": "dft"}, "notes": ["The second relaxation has no spin–orbit coupling.", "It's in PBEsol since we don't run r²SCAN's linear response with spin–orbit coupling."], "caution": "Some of these results are doubtful; see the notes after them.", "structure": {"cell": {"a": 8.794}, "sites": [["Re", "12e", 0.3407, 0, 0], ["As", "12d", 0.25, 0, 0.5], ["As", "16f", 0.1659, 0.1659, 0.1659]], "relaxed_in": "r²SCAN", "starting_structure": "a measured one from the Crystallography Open Database"}, "values": {"resistivity_300K_microohm_cm": null}, "ground_state": {"method": "r²SCAN", "program": "dft", "energy_above_hull_meV_per_atom": 29, "magnetic_order": "none"}, "notes_on_the_results": {"notes": ["No value is given. It is a semimetal or a poor metal, with a plasma energy of 0.9 eV in PBEsol, whose few carriers depend too much on the functional and the mesh.", "The run's numbers follow all the same. They may be far off.", "The DFT code relaxed the crystal again in PBEsol, where its volume is 1.6% smaller. Linear response gave its harmonic phonons and their coupling to the electrons, with spin–orbit coupling, on a mesh that stands for a supercell 15 Å wide. The electrons' smearing of 0.4 eV, with which the phonons were calculated, can hide a weak charge-density wave. For the sums over the Fermi surface, the phonons and their coupling were interpolated onto a much denser mesh.", "By the Boltzmann equation, phonons give a perfect crystal 427 μΩ cm at 300 K.", "Carriers, in PBEsol: a plasma energy of 0.94 eV, 0.48 states per eV per atom at the Fermi level, and a root mean square speed of 0.11 × 10⁶ m/s.", "Scattering: λ = 0.57, and λ_tr = 0.57 with each collision counted by how much it turns the current. Half of λ_tr comes from phonons under 14.9 meV. The lifetime, by Drude's formula, is 12.8 fs.", "In μΩ cm, the resistivity is 1207 λ_tr over the square of the plasma energy in eV, times 0.96 for how fully 300 K excites the phonons, and times 0.58 for the rest: the current favours the states that scatter least, and the bands change within kT of the Fermi level. With only the temperature and the phonons' excitation changed, as in Ziman's formula, it rises by 0.363% per K at 300 K, and falls to 66.5 μΩ cm at 77 K, where that formula errs high. Half of the resistivity at 77 K comes from phonons under 13.8 meV.", "The mean free path, weighted by the current, is 1.33 nm. That is so short that a real crystal's resistivity would begin to saturate, below this value. A square wire 8 nm wide along an edge of the cubic cell would have 478 μΩ cm, if its walls scatter every electron diffusely. Wires in other directions may differ: in our two tests on cubic metals, they gave up to 7% more in NiAl, and about twice as much in ReO₃.", "By Drude's formula, the resistivity is scaled from the plasma energy on the Fermi surface's mesh to the converged one. The mean free path isn't scaled, and its change with the mesh isn't given. With an eighth of the points on the mesh for the Fermi surface, the resistivity comes out within 1%, and the wire's differs by 1%. The full mesh's density of states is within 3% of the converged one. The phonons' own mesh wasn't refined."], "on_the_method": {"known_error": "In our tests on 16 heavy metals it gave 0.6 to 1.3 times the measured resistivities, and typically 0.85 times. Those runs had passed the checks that this one failed."}}, "run_times": {"this_property": ["PBEsol single point, 2 runs (20 atoms): 8 s (3×3×3 k-mesh) and 28 s (7×7×7 k-mesh) on 4 vCPUs (Intel Xeon).", "PBEsol relaxation (20 atoms, 5×5×5 k-mesh, 5 steps): 28 s on 4 vCPUs (Intel Xeon).", "PBEsol+SOC DFPT electron–phonon coupling with its ground state, Boltzmann resistivity and Eliashberg equations (20 atoms, 4×4×4 k-mesh, 2×2×2 q-mesh, 12×12×12 fine k- and q-mesh): 87 min on 60 vCPUs (Intel Xeon).", "Together these used 87 vCPU-hours."]}}